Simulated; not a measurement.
{"formula": "Ba2Mg4Ga3Al", "space_group": "P-4m2", "property": "relaxed structure and formation energy", "method": {"name": "r²SCAN", "program": "dft", "known_error": "On alloys and other crystals with few anions or none in our tests, it missed measured formation enthalpies by 0.05 eV per atom and volumes by 1.5% on average. Its competing phases and elements may have used any of our builds. Put on one zero, their energies agreed within 0.13 meV per atom in nine of ten, but about one magnetic run in fifty ended in another state."}, "notes": ["A learned potential took the relaxation's first steps, and DFT finished it. No distortion of lower symmetry was looked for, except any that an order of spins or orbitals brings, so the crystal may be unstable against one.", "The hull is built from a list of measured and predicted phases of these elements, in the same method. Most of those were relaxed by a learned potential and then loosely by DFT, which in a few left the potential's cell as it was.", "The states at the Fermi level are averaged over about 0.1 eV.", "A label such as Mg1 counts that element's sites, in the structure's order.", "The formation energy is relative to bcc Ba, hcp Mg, α-Ga and fcc Al.", "Our list of phases has no other structure of this formula, so none was compared."], "values": {"formation_energy_eV_per_atom": -0.263, "energy_above_hull_meV_per_atom": 79, "cohesive_energy_eV_per_atom": 2.57, "band_gap_eV": 0.0, "states_at_fermi_level_per_eV_per_atom": 0.56, "unenhanced_sommerfeld_coefficient_mJ_per_K2_per_mol_of_atoms": 1.32, "density_g_per_cm3": 3.83, "volume_Å3_per_atom": 26.35, "magnetic_order": "none", "dimensions_of_bonding": 3, "is_polar": false, "nearest_neighbours_Å": {"Mg–Ga": 2.79, "Mg–Al": 2.83, "Ba–Mg": 3.62}, "neighbours": {"Ba": "8 Mg (4 at 3.62 and 4 at 3.78 Å), 6 Ga (4 at 3.63 and 2 at 3.78 Å) and 2 Al at 3.78 Å", "Mg1 and Mg2": "4 Ga at 2.82 Å, 4 Mg at 3.34 Å and 4 Ba at 3.78 Å [distorted cuboctahedron]", "Mg3": "3 Ga (1 at 2.79 and 2 at 2.83 Å), 2 Al at 2.83 Å and 4 Ba at 3.62 Å", "Ga1": "4 Mg at 2.83 Å, 4 Al at 3.34 Å and 4 Ba at 3.78 Å [distorted cuboctahedron]", "Ga2": "5 Mg (1 at 2.79 and 4 at 2.82 Å) and 4 Ba at 3.63 Å", "Al": "4 Mg at 2.83 Å, 4 Ga at 3.34 Å and 4 Ba at 3.78 Å [distorted cuboctahedron]"}, "lowest_mixture_of_other_formulas": [{"formula": "BaMg2Ga2", "space_group": "I4/mmm", "share_of_atoms": 0.417, "formation_energy_eV_per_atom": -0.389, "structure_is_from": "OQMD"}, {"formula": "BaMg5Ga2", "space_group": "Immm", "share_of_atoms": 0.373, "formation_energy_eV_per_atom": -0.261, "structure_is_from": "OQMD"}, {"formula": "Ba3Ga2Al3", "space_group": "P6_3/mmc", "share_of_atoms": 0.16, "formation_energy_eV_per_atom": -0.426, "structure_is_from": "the Materials Project"}, {"formula": "BaAl4", "space_group": "I4/mmm", "share_of_atoms": 0.05, "formation_energy_eV_per_atom": -0.28, "structure_is_from": "the Materials Project"}], "energy_above_that_mixture_meV_per_atom": 79}, "structure": {"cell": {"a": 4.729, "c": 11.781}, "sites": [["Ba", "2g", 0, 0.5, 0.2501], ["Mg", "1a", 0, 0, 0], ["Mg", "1b", 0.5, 0.5, 0], ["Mg", "2g", 0, 0.5, 0.6327], ["Ga", "1c", 0.5, 0.5, 0.5], ["Ga", "2g", 0, 0.5, 0.8695], ["Al", "1d", 0, 0, 0.5]], "relaxed_in": "r²SCAN", "before_relaxation": {"source": "a calculated one from the Alexandria database", "space_group": "P-4m2", "cell": {"a": 4.746, "c": 11.869}, "sites": [["Ba", "2g", 0, 0.5, 0.2505], ["Mg", "1a", 0, 0, 0], ["Mg", "1b", 0.5, 0.5, 0], ["Mg", "2g", 0, 0.5, 0.633], ["Ga", "1c", 0.5, 0.5, 0.5], ["Ga", "2g", 0, 0.5, 0.869], ["Al", "1d", 0, 0, 0.5]]}}, "notes_on_the_results": {"notes": ["No lower state came from starting with parallel or opposed spins."]}, "run_times": {"relaxation_and_ground_state": ["The learned potential PET-MAD, first guess at the structure, which DFT may not use (10 atoms): 11 s on 4 vCPUs (Intel Xeon).", "r²SCAN single point, 7 runs (10 atoms): from 6 s (128 k-points, light settings) to 25 s (128 k-points, spin-polarised, light settings) on 4 vCPUs, summing to 98 s.", "r²SCAN single point, 3 runs (20 atoms, 64 k-points, spin-polarised, light settings): 12 to 16 s each on 16 vCPUs (AMD EPYC), summing to 40 s.", "r²SCAN relaxation (10 atoms, 144 k-points, 4 steps): 9 s on 16 vCPUs (AMD EPYC).", "r²SCAN single point with band energies (10 atoms, 196 k-points, bands at 104 k-points): 11 s on 16 vCPUs (AMD EPYC).", "Together these used 23 vCPU-minutes."]}}